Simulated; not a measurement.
{"formula": "Ba3ReO5Cl2", "space_group": "Cmcm", "property": "refractive index and optical absorption", "method": {"name": "r²SCAN by independent particles, moved to HSE06's gap, without excitons, local fields, phonons or spin–orbit coupling", "program": "dft", "known_error": "We have no test on magnets, and in our tests on 54 other crystals with direct gaps over 1.2 eV, it missed the refractive index measured below the gap by 3% on average."}, "notes": ["In a magnet one shift for all transitions is crude, and those within an ion's own shell, which colour many such crystals, are missing. If p, d or f levels of Re form a band edge, spin–orbit coupling mixes them, which can brighten a weak or forbidden transition, though not one that parity forbids, and can shrink the spread between polarisations.", "Spin–orbit coupling, which is left out, may change the gap and this spectrum.", "The onsets share the error of HSE06's gap. In our one test on a magnet of a 4d or 5d metal HSE06's gap was about 2 eV wider than the measured one, and in 44 magnetic insulators of 3d metals it missed by 0.7 eV on average.", "The remaining notes are on the crystal's structure and ground state.", "The magnetic orders were compared without spin–orbit coupling, which is strong on Re, and can change which is lowest.", "r²SCAN can choose the wrong magnetic order, or give one to a crystal that really has none."], "caution": "The crystal's structure or ground state is in some doubt; see the notes after the results.", "values": {"refractive_index_at_long_wavelengths": 1.85, "electronic_permittivity": 3.44, "refractive_index_at_589_nm": 1.89, "refractive_index_at_589_nm_by_polarisation": {"along a": 1.91, "along b": 1.87, "along c": 1.9}, "birefringence_at_long_wavelengths": 0.03, "birefringence_at_589_nm": 0.04, "abbe_number": null, "onset_of_direct_absorption_at_1_per_μm_eV": 2.68, "onset_above_band_gap_eV": 0.06, "onset_of_direct_absorption_at_10_per_μm_eV": 5.66, "direct_absorption_at_589_nm_per_μm": 0, "efficiency_of_an_ideal_solar_cell_0.5_μm_thick_by_direct_absorption_percent": 4.2}, "structure": {"cell": {"a": 5.808, "b": 13.97, "c": 11.478}, "sites": [["Ba", "4c", 0, 0.0986, 0.25], ["Ba", "8f", 0, 0.3477, 0.0422], ["Re", "4c", 0, 0.763, 0.25], ["O", "4c", 0, 0.8854, 0.25], ["O", "16h", 0.2217, 0.2771, 0.6374], ["Cl", "4a", 0, 0, 0], ["Cl", "4c", 0, 0.506, 0.25]], "relaxed_in": "r²SCAN", "starting_structure": "a calculated one from the Open Quantum Materials Database"}, "ground_state": {"method": "r²SCAN", "program": "dft", "energy_above_hull_meV_per_atom": 0, "magnetic_order": "antiferromagnetic"}, "notes_on_the_results": {"notes": ["Every transition is moved up by 1.25 eV, which makes the least direct gap 2.63 eV, as in HSE06. That is also its band gap, to within 0.02 eV.", "The transition across r²SCAN's least direct gap is forbidden or nearly so: its Kane energy 2|p|²/m is under 0.01 eV. No transition at that point up to 3.0 eV higher has a mean Kane energy of 1 eV.", "Some polarisation reaches 1 per μm at 2.67 eV, and each has done so by 3.86 eV. But they don't all reach it at once until 5.70 eV. By axis, it is first reached at 2.67 eV along a, 3.85 eV along b and 2.70 eV along c.", "Up to 10 eV, the mean ε₂, smoothed by 0.1 eV, has peaks of 2.6 at 6.4 eV and 4.9 at 9.3 eV.", "The mean index rises by 0.0442 from 656 to 486 nm, for an Abbe number of 20.2, which doesn't count, since the crystal absorbs at or near those wavelengths.", "Sunlight (AM1.5G) offers 4.8 mA/cm² above the band gap of 2.62 eV, of which a film 500 nm thick on a mirror, with no reflection at its front, absorbs 2.0. With only the radiative loss of a perfect absorber with that gap, a film's efficiency would be 4.2%.", "The remaining notes are on the crystal's structure and ground state.", "Without a U, the gap in r²SCAN of a compound with moments on an open d shell can be several times too narrow."]}, "run_times": {"this_property": ["HSE06 single point with band energies (44 atoms, 6 k-points, bands at 6 k-points, spin-polarised): 92 s on 32 vCPUs (Intel Xeon).", "r²SCAN single point with independent-particle optics (44 atoms, 48 k-points, 434 bands, k·p interpolation between the k-points, spin-polarised): 6.4 min on 16 vCPUs (Intel Xeon).", "r²SCAN single point with independent-particle optics (44 atoms, 48 k-points, 1 k-point for the optics, 142 empty bands, spin-polarised): 3.0 min on 16 vCPUs (AMD EPYC).", "Together these used 3.3 vCPU-hours."]}}